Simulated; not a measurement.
{"formula": "ZnGa2Te3S", "space_group": "P1", "property": "Pockels effect", "method": {"name": "r²SCAN perturbation theory for χ⁽²⁾, the Raman tensors and the Born charges, and r²SCAN+rVV10 finite displacements for the vibrations at Γ, in a clamped cell at 0 K and at low optical frequency", "program": "The DFT code, with our own scripts for combining those by Veithen, Gonze and Ghosez's formula", "known_error": "In our tests on three crystals whose gaps in r²SCAN are under 1.5 eV, CdSe's r was 0.9 times the measured one, GaAs's 1.4 times, and CuCl's had the wrong sign."}, "notes": ["r is in Voigt's notation, with x along a and y in the plane of a and b. Symmetry gives the entries that aren't listed, and all change sign in the inverted crystal.", "Each largest value is over all polarisations of the light and directions of the field. The field's sense, which isn't given, is the one that makes r positive, and its parts' signs follow that.", "A field E changes the refractive index n by −n³rE/2.", "The electrons' and the ions' parts are given for the six largest entries only.", "The values leave out spin–orbit coupling.", "The remaining notes are on the crystal's structure and ground state.", "The gap in r²SCAN+rVV10 is typically 20 to 30% too narrow, by our tests.", "With spin–orbit coupling a gap in r²SCAN+rVV10 is usually too narrow, so it needn't be nearer the real one than the gap without."], "structure": {"cell": {"a": 5.817, "b": 5.843, "c": 6.986, "alpha": 114.53, "beta": 113.03, "gamma": 91.38}, "sites": [["Zn", "1a", 0, 0, 0], ["Ga", "1a", 0.5345, 0.5364, 0.0028], ["Ga", "1a", 0.7601, 0.3014, 0.5267], ["Te", "1a", 0.147, 0.1331, 0.7376], ["Te", "1a", 0.3871, 0.8898, 0.2806], ["Te", "1a", 0.9236, 0.4291, 0.2779], ["S", "1a", 0.6452, 0.6459, 0.7617]], "relaxed_in": "r²SCAN+rVV10", "starting_structure": "a calculated one from the Open Quantum Materials Database"}, "values": {"largest_r_pm_per_V": 6.35, "largest_n3r_pm_per_V": 155, "largest_n3r_over_the_permittivity_along_the_field_pm_per_V": 13.8, "of_the_largest_r": {"light_polarised": "at θ = 55° from z and φ = 51° from x", "field": "at θ = 46° from z and φ = 50° from x", "electrons_part_pm_per_V": 5.76, "ions_part_pm_per_V": 0.6, "clamped_permittivity_along_the_field": 11.2, "vibrations_that_give_most": [{"frequency_cm-1": 106, "part_pm_per_V": 1.03, "kinetic_energy": "82% on Te and 17% on Ga"}, {"frequency_cm-1": 155, "part_pm_per_V": -0.67, "kinetic_energy": "58% on Te, 20% on Ga and 15% on S"}, {"frequency_cm-1": 192, "part_pm_per_V": -0.43, "kinetic_energy": "61% on Ga and 38% on Te"}]}, "r_pm_per_V": {"r41": 4.52, "r63": 4.51, "r52": 4.43, "r23": 1.11, "r11": 1.07, "r51": -1.07, "r43": 0.94, "r31": 0.84, "r53": 0.71, "r42": 0.62, "r32": 0.55, "r61": -0.54, "r12": -0.52, "r22": 0.48, "r13": -0.43, "r62": 0.22, "r33": 0.16, "r21": 0.14}, "electrons_parts_pm_per_V": {"r41": 4.18, "r63": 4.24, "r52": 4.13, "r23": 0.73, "r11": 0.67, "r51": -0.39}, "ions_parts_pm_per_V": {"r41": 0.34, "r63": 0.27, "r52": 0.3, "r23": 0.39, "r11": 0.41, "r51": -0.68}, "refractive_indices_for_light_polarised": {"at θ = 54° from z and φ = −52° from x": 2.803, "at θ = 80° from z and φ = 46° from x": 2.897, "at θ = 38° from z and φ = 149° from x": 2.947}}, "ground_state": {"method": "r²SCAN+rVV10", "program": "dft", "energy_above_hull_meV_per_atom": 29, "magnetic_order": "none"}, "notes_on_the_results": {"notes": ["The electrons' response keeps r²SCAN's own gap, which is about 1.5 eV on its k-mesh, though a mesh can miss the band edges. The cell is clamped, as above its acoustic resonances, so the part that a piezoelectric strain adds is left out.", "The product n³r is largest for about the same light and field as r.", "The ratio of n³r to the clamped permittivity along the field is largest for about the same light and field as r."]}, "run_times": {"this_property": ["r²SCAN DFPT Raman tensors and χ⁽²⁾ with their ground state (7 atoms, 4×4×4 k-mesh, 448-point k-mesh for the density and further k-points of its own for the field's response): 20 min on 16 vCPUs (Intel Xeon).", "r²SCAN+rVV10 finite-difference Γ-point phonons with their ground state (7 atoms, 96 k-points): 2.1 min on 16 vCPUs (AMD EPYC).", "r²SCAN DFPT permittivity and Born charges with their ground state (7 atoms, 96 k-points, 294-point k-mesh for the density and further k-points of its own for the field's response): 91 s on 16 vCPUs (AMD EPYC).", "Together these used 6.4 vCPU-hours."]}}